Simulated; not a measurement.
{"formula": "BaZnAs2O7", "space_group": "P2_1/c", "property": "Seebeck coefficient against doping and temperature", "of": {"carriers": "holes"}, "method": {"name": "Boltzmann equation at a constant relaxation time, on HSE06's bands with spin–orbit coupling, as our own script fitted them to its levels and r²SCAN's", "program": "The DFT code and BoltzTraP2 26.3.1", "known_error": "In our only tests with gaps over 1 eV in r²SCAN, on three oxides and TiCoSb, whose gaps reach 2.2 eV, it fell short of all 14 measured coefficients, typically by a third. Our checks add no k-points between the lines that a note describes, so a value can occasionally be off by several times what they show, above all where many bands cross near an edge, as in a supercell."}, "notes": ["Each mass is that of one parabolic band with as many holes and the same conductivity or Seebeck coefficient.", "The values without an axis are for grains of all orientations side by side. In so low a symmetry the axes are the conductivity's principal ones, which are found anew at each doping and temperature.", "While one sign of carrier conducts, the coefficient depends on how the relaxation time changes with energy, and not on its length. The second set of values has scattering in proportion to the density of states, which in doped crystals missed measurements by more, nearly always falling short, and sometimes had the wrong sign.", "Doping only moves the Fermi level in the static crystal's bands, which is crude at 10²¹ per cm³. Phonon drag and polarons are left out, and whether the crystal can be so doped or so heated isn't calculated.", "The remaining notes are on the crystal's structure and ground state.", "The gap in r²SCAN is typically 20 to 30% too narrow, by our tests."], "caution": "Some of these results are doubtful; see the notes after them.", "values": {"net_doping_per_cm3": [1e+18, 1e+19, 1e+20, 1e+21], "seebeck_coefficient_microvolt_per_K": {"300 K": [748, 549, 351, 159], "600 K": [813, 614, 416, 219], "900 K": [844, 646, 448, 249]}, "seebeck_coefficient_with_scattering_by_density_of_states_microvolt_per_K": {"300 K": [718, 520, 322, 136], "600 K": [806, 608, 410, 217], "900 K": [840, 642, 444, 246]}, "seebeck_coefficient_by_axis_microvolt_per_K": {"best conducting": {"300 K": [743, 545, 347, 153], "600 K": [799, 601, 402, 204], "900 K": [830, 632, 433, 235]}, "second": {"300 K": [755, 556, 358, 165], "600 K": [821, 622, 424, 227], "900 K": [853, 655, 456, 258]}, "third": {"300 K": [749, 551, 353, 164], "600 K": [830, 631, 433, 238], "900 K": [859, 661, 462, 263]}}, "conductivity_over_relaxation_time_1e18_per_ohm_m_s": {"300 K": [0.0021, 0.021, 0.21, 1.7], "600 K": [0.0013, 0.013, 0.13, 1.2], "900 K": [0.001, 0.01, 0.1, 0.97]}, "conductivity_over_relaxation_time_by_axis_1e18_per_ohm_m_s": {"best conducting": {"300 K": [0.0032, 0.032, 0.31, 2.6], "600 K": [0.0019, 0.019, 0.18, 1.7], "900 K": [0.0013, 0.013, 0.13, 1.2]}, "second": {"300 K": [0.0018, 0.018, 0.18, 1.5], "600 K": [0.0012, 0.012, 0.12, 1.1], "900 K": [0.00097, 0.0097, 0.096, 0.92]}, "third": {"300 K": [0.0013, 0.013, 0.13, 1.1], "600 K": [0.00091, 0.009, 0.09, 0.85], "900 K": [0.00076, 0.0076, 0.075, 0.73]}}, "fermi_level_below_the_valence_band_top_eV": {"300 K": [-0.18, -0.12, -0.06, 0.01], "600 K": [-0.41, -0.29, -0.17, -0.04], "900 K": [-0.65, -0.47, -0.29, -0.1]}, "conductivity_mass_in_electron_masses": {"300 K": [13, 13, 14, 16], "600 K": [21, 21, 22, 23], "900 K": [28, 28, 28, 29]}, "seebeck_mass_in_electron_masses": {"300 K": [7.2, 7.2, 7.1, 6.6], "600 K": [5.9, 5.9, 5.9, 5.7], "900 K": [5.1, 5.0, 5.0, 4.9]}, "highest_power_factor_over_relaxation_time_1e10_W_per_m_K2_s": {"300 K": 4.5, "600 K": 5.8, "900 K": 6.0}, "doping_at_that_power_factor_per_cm3": {"300 K": 7e+20, "600 K": 1e+21, "900 K": 1e+21}, "seebeck_coefficient_at_that_power_factor_microvolt_per_K": {"300 K": 187, "600 K": 219, "900 K": 249}, "gap_of_these_bands_eV": 5.13}, "structure": {"cell": {"a": 5.644, "b": 8.556, "c": 14.504, "beta": 112.8}, "sites": [["Ba", "4e", 0.0019, 0.1529, 0.2855], ["Zn", "4e", 0.282, 0.1488, 0.6129], ["As", "4e", 0.3418, 0.6857, 0.0133], ["As", "4e", 0.4066, 0.5333, 0.6574], ["O", "4e", 0.0913, 0.6637, 0.9038], ["O", "4e", 0.1595, 0.5607, 0.6902], ["O", "4e", 0.307, 0.5913, 0.1093], ["O", "4e", 0.3239, 0.1211, 0.7639], ["O", "4e", 0.3276, 0.6133, 0.5375], ["O", "4e", 0.3642, 0.1515, 0.4854], ["O", "4e", 0.4821, 0.1536, 0.1486]], "relaxed_in": "r²SCAN", "starting_structure": "a measured one from the Crystallography Open Database"}, "ground_state": {"method": "r²SCAN", "program": "dft", "energy_above_hull_meV_per_atom": 0, "magnetic_order": "none"}, "notes_on_the_results": {"notes": ["The holes are so heavy that they may hop rather than move in bands, which the calculation assumes.", "The bands are r²SCAN's, corrected by a fit to HSE06's own levels at 34 k-points. Near the edges the fit misses a point that is left out of it by about 3 meV, on average.", "The bands have a gap of 5.13 eV, against a gap of 3.81 eV in r²SCAN with spin–orbit coupling.", "The sums count the calculated bands' states within 1.2 eV of the band edges, with BoltzTraP2's limit on the Fermi function's argument (fd._FD_XMAX) set to 60. For the second set, our script finds the mean squared velocity at each energy in bins of 0.005 meV, on up to eight randomly shifted k-meshes.", "BoltzTraP2 interpolated the bands from 495 k-points that symmetry leaves distinct, and misses further points near the edges by about 1 meV. The crystal's lattice planes lie up to 13.4 Å apart, so each k-point near a band edge was put on a line of 16 across the zone, at right angles to those planes. As a check, the sums were repeated with lines of half as many, and with a Fourier series that is smoother from one line to the next, each time with other random shifts. That changes the given tables of Seebeck coefficients and conductivities by 4% or less, with a coefficient's size taken as at least 86 μV/K and at most 500.", "The highest power factor is sought among the dopings of 10¹⁷ to 10²¹ per cm³ that give the coefficient the carriers' own sign, and leave the Fermi level within 0.5 eV of the gap. At 600 and 900 K it is still rising at one of those limits."]}, "run_times": {"this_property": ["r²SCAN+SOC single point with band energies, 6 runs (44 atoms, 16 k-points): from 42 s (bands at 4 k-points) to 2.2 min (bands at 32 k-points) on 16 vCPUs (Intel Xeon), summing to 9.6 min.", "Gaussian-process model of a hybrid's correction to the bands, 3 runs: 2 to 3 s each on 4 vCPUs (Intel Xeon), summing to 8 s.", "HSE06+SOC single point with band energies, 5 runs (44 atoms, 6 k-points, bands at 6 k-points, light settings): 4.2 to 5.8 min each on 32 vCPUs (Intel Xeon), summing to 26 min.", "r²SCAN+SOC single point with band energies, 9 runs (44 atoms, 16 k-points): from 1.9 min to 4.5 min (both of those: bands at 44 k-points) on 16 vCPUs (Intel Xeon), summing to 24 min.", "BoltzTraP2, band interpolation and Boltzmann transport, 3 runs (44 atoms): from 33 s (33 bands, 251 irreducible k-points) to 54 s (34 bands, 495 irreducible k-points) on 4 vCPUs (AMD EPYC), summing to 2.1 min.", "Together these used 23 vCPU-hours."]}}